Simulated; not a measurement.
{"formula": "Ti2AgC", "space_group": "R-3m", "property": "plasma frequency and Fermi velocity", "method": {"name": "r²SCAN", "program": "The DFT code and BoltzTraP2 26.3.1", "known_error": "In our tests on 28 metals, its plasma frequencies missed the measured ones by 13% in the median and were mostly too high, most of all in the magnets Fe and FeSn, at 1.7 and 2.6 times the measured."}, "notes": ["BoltzTraP2 interpolated the bands from 438 irreducible k-points. The sums over the Fermi surface are at 300 K, without spin–orbit coupling. The plasma frequency is Drude's, unscreened. All electrons are taken to have one mean free path λ, which isn't calculated. Correlations that make electrons heavier are left out.", "These are the figures of the magnetic order that is given, and can change much with that order."], "caution": "The crystal's structure or ground state is in some doubt; see the notes after the results.", "values": {"plasma_frequency_eV": 3.11, "rms_fermi_velocity_1e5_m_per_s": 2.82, "resistivity_times_mean_free_path_1e-16_ohm_m2": 15.8, "lowest_plasma_frequency_eV": 2.19, "highest_plasma_frequency_eV": 3.49, "resistivity_times_mean_free_path_along_best_axis_1e-16_ohm_m2": 12.6, "resistivity_times_mean_free_path_along_worst_axis_1e-16_ohm_m2": 32.4, "spin_polarisation_of_current_percent": -5}, "structure": {"cell": {"a": 3.042, "c": 21.157}, "sites": [["Ti", "6c", 0, 0, 0.2213], ["Ag", "3a", 0, 0, 0], ["C", "3b", 0, 0, 0.5]], "relaxed_in": "r²SCAN", "starting_structure": "a calculated one from the Alexandria database"}, "ground_state": {"method": "r²SCAN", "program": "dft", "energy_above_hull_meV_per_atom": 53, "magnetic_order": "ferromagnetic", "kind_of_order_is_decided_in_this_method": false}, "notes_on_the_results": {"notes": ["The plasma frequency is 3.49 eV in the ab plane and 2.19 along c, with a root mean square of 3.11.", "The resistivity times λ is 12.6 × 10⁻¹⁶ Ω m² in the ab plane and 32.4 along c, with a harmonic mean of 15.8.", "The mean plasma frequency is 2.15 eV for the majority spin and 2.26 eV for the minority spin, which add in squares. In these sums the two spins have 0.24 and 0.42 states per eV and atom, with root-mean-square velocities of 3.24 and 2.56 × 10⁵ m/s. With one relaxation time, the current's spin polarisation is 5%, in favour of the minority spin.", "The remaining notes are on the crystal's structure and ground state.", "The magnetic order is undecided, since the lowest states are too close to rank with confidence. DFT often gives a metal weak moments that the real one lacks, so this one's may not be real."]}, "run_times": {"this_property": ["r²SCAN single point with band energies, 3 runs (4 atoms, 4,624 k-points, spin-polarised): from 12 s (bands at 144 k-points) to 16 s (bands at 320 k-points) on 16 vCPUs (AMD EPYC), summing to 43 s.", "BoltzTraP2, band interpolation and Boltzmann transport, 2 runs (4 atoms, 7 bands): 9 s (144 irreducible k-points) and 10 s (438 irreducible k-points) on 4 vCPUs (Intel Xeon).", "Together these used 13 vCPU-minutes."]}}